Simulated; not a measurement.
{"formula": "Zr6PdSb2", "space_group": "P-62m", "property": "Mössbauer parameters", "of": {"nucleus": "121Sb"}, "method": {"name": "r²SCAN", "program": "dft", "known_error": "In our tests its isomer shifts missed 16 measured ones by 0.5 mm/s on average, and its quadrupole couplings missed 83 measured ones of various elements, three of them Sb's, by 10% in the median."}, "notes": ["The parameters are for atoms at rest. Velocities are for the γ ray of 37.13 keV. The coupling is eQVzz, for the ground level's tabulated quadrupole moment Q of −543 mb (Stone, IAEA, INDC(NDS)-0833, 2021).", "The isomer shift is against InSb, from the density at the nucleus by a straight line that is fitted to the measured shifts of 16 sites. In our tests that line put InSb itself at +0.47 mm/s, and not at zero. How well it ranks similar crystals hasn't been tested.", "Spin–orbit coupling is left out, which can move the gradients at and beside Sb. In our tests it moved some heavy elements' by next to nothing, and Bi's in Bi₂Se₃ by over half."], "structure": {"cell": {"a": 7.852, "c": 3.705}, "sites": [["Zr", "3f", 0.4064, 0, 0], ["Zr", "3g", 0.7497, 0, 0.5], ["Pd", "1a", 0, 0, 0], ["Sb", "2d", "1/3", "2/3", 0.5]], "relaxed_in": "r²SCAN", "starting_structure": "a calculated one from the Open Quantum Materials Database"}, "values": {"sites": {"Sb": {"isomer_shift_mm_per_s": 2.12, "quadrupole_coupling_mm_per_s": -0.87, "Vzz_1e21_V_per_m2": 1.99, "asymmetry": 0, "Vzz_axis": "along c"}}}, "ground_state": {"method": "r²SCAN", "program": "dft", "energy_above_hull_meV_per_atom": 0, "magnetic_order": "none"}, "notes_on_the_results": {"notes": ["By Löwdin's projections, Sb's valence shell holds 1.48 s and 3.75 p electrons, of which the p orbital along the axis of Vzz holds 1.23 electrons, and the two across it 1.26 each on average. These counts move charge from anions to cations, so they compare only between sites with like neighbours, and to about 0.03 electron. In our tests an imbalance of under 0.2 electron followed the gradient poorly. In a few test crystals an s electron was worth about −19 mm/s of shift, and a p electron +1."]}, "run_times": {"this_property": ["r²SCAN single point with electric field gradients (9 atoms, 2,662 k-points): 20 s on 16 vCPUs (AMD EPYC).", "r²SCAN single point with electric field gradients (9 atoms, 1,088 k-points): 38 s on 4 vCPUs (AMD EPYC).", "r²SCAN single point (9 atoms, 637 k-points): 37 s on 4 vCPUs (AMD EPYC).", "Together these used 10 vCPU-minutes."]}}